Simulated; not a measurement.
{"formula": "CeV2O5", "space_group": "Cmcm", "property": "Bader charges", "method": {"name": "r²SCAN+U (U = 1 eV on Ce and 1 eV on V), with Bader's analysis of the density", "program": "our DFT code", "known_error": "In our tests on over 100 crystals, our DFT code's and VASP's mean charges of an element differed by 0.01 e in the median, and by about 0.3 e at most, in perchlorates, where our DFT code's match a calculation with all the electrons."}, "notes": ["A Bader charge is not an oxidation state: in a salt it's usually smaller, and in an alloy it also counts how the atoms share the space.", "Our own script averages the atoms' charges, and gives any maximum of the density on a bond between two like atoms of a non-metal or metalloid to those atoms.", "The remaining notes are on the crystal's structure and ground state.", "In our tests on oxides, the gap in r²SCAN with a U missed measured ones by 0.5 eV on average, and was about as often too wide as too narrow.", "r²SCAN+U can choose the wrong magnetic order, or give one to a crystal that really has none."], "caution": "The crystal's structure or ground state is in some doubt; see the notes after the results.", "structure": {"cell": {"a": 4.077, "b": 9.523, "c": 9.49}, "sites": [["Ce", "4c", 0, 0.0411, 0.25], ["V", "8f", 0, 0.3478, 0.0509], ["O", "4c", 0, 0.3002, 0.25], ["O", "8f", 0, 0.1623, 0.5318], ["O", "8f", 0, 0.4506, 0.618]], "relaxed_in": "r²SCAN+U (U = 1 eV on Ce and 1 eV on V)", "starting_structure": "a calculated one from the Alexandria database"}, "values": {"mean_charges_e": {"Ce": 2.21, "V": 2.05, "O": -1.26}, "mean_basin_volumes_Å3": {"Ce": 16.9, "V": 7.3, "O": 12.1}}, "ground_state": {"method": "r²SCAN+U", "program": "our DFT code", "energy_above_hull_meV_per_atom": 68, "magnetic_order": "antiferromagnetic", "kind_of_order_is_decided_in_this_method": false}, "notes_on_the_results": {"notes": ["The remaining notes are on the crystal's structure and ground state.", "The magnetic order is undecided, since the lowest states are too close to rank with confidence.", "An order of the f orbitals strains the crystal by up to 0.3% and shifts atoms by up to 0.03 Å, which is averaged out in the structure that is given."]}, "run_times": {"this_property": ["Our DFT code, r²SCAN+U single point with Bader charges (32 atoms, 240 k-points, spin-polarised): 90 s on 16 vCPUs (AMD EPYC)."]}}